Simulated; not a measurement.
{"formula": "InAl3(BO3)4", "space_group": "R32", "property": "elastic stiffness", "method": {"name": "r²SCAN, from the stresses under strains of about 1% with the atoms relaxed, at 0 K", "program": "dft", "known_error": "In our tests of r²SCAN on semiconductors and insulators without moments, the bulk modulus was typically 6% from the measured one (167 crystals), and the shear modulus 4%, mostly too high (57)."}, "notes": ["The constants are the independent ones, in Voigt's notation, with x along a and y in the plane of a and b.", "The first three moduli are a polycrystal's, as Hill's means of Reuss's and Voigt's bounds, and they give the sound speeds and the Debye temperature. The hydrostatic bulk modulus is a single crystal's, in the limit of zero pressure. The minimum conductivity is Cahill's estimate of what vibrations alone would carry in the same solid fully disordered, at high temperature, and isn't the crystal's.", "An elastically stable crystal can still have unstable vibrations.", "The remaining notes are on the crystal's structure and ground state.", "The gap in r²SCAN is typically 20 to 30% too narrow, by our tests."], "structure": {"cell": {"a": 9.249, "c": 7.129}, "sites": [["In", "3a", 0, 0, 0], ["Al", "9d", 0.556, 0, 0], ["B", "3b", 0, 0, 0.5], ["B", "9e", 0.446, 0, 0.5], ["O", "9e", 0.5932, 0, 0.5], ["O", "9e", 0.8513, 0, 0.5], ["O", "18f", 0.0324, 0.2145, 0.1828]], "relaxed_in": "r²SCAN", "starting_structure": "a calculated one from the Alexandria database"}, "values": {"bulk_modulus_GPa": 209, "shear_modulus_GPa": 110, "young_modulus_GPa": 281, "poisson_ratio": 0.28, "elastically_stable": true, "elastic_constants_GPa": {"C11": 469, "C12": 178, "C13": 93.6, "C33": 290, "C44": 77.0, "C14": 19.0}, "density_g_per_cm3": 4.07, "hydrostatic_bulk_modulus_GPa": 200, "bulk_modulus_bounds_GPa": [200, 218], "shear_modulus_bounds_GPa": [103, 117], "universal_anisotropy_index": 0.81, "bulk_over_shear_modulus": 1.9, "young_moduli_along_x_y_z_GPa": [381, 381, 263], "linear_compressibilities_along_x_y_z_per_TPa": [1.16, 1.16, 2.7], "longitudinal_sound_speed_km_per_s": 9.35, "transverse_sound_speed_km_per_s": 5.2, "mean_sound_speed_km_per_s": 5.79, "debye_temperature_K": 835, "minimum_lattice_thermal_conductivity_W_per_m_K": 2.6}, "ground_state": {"method": "r²SCAN", "program": "dft", "energy_above_hull_meV_per_atom": 10, "magnetic_order": "none"}, "run_times": {"this_property": ["r²SCAN relaxation in a fixed cell for the elastic constants, 4 runs (20 atoms, 100 k-points, 5 steps): 15 to 18 s each on 16 vCPUs, summing to 65 s."]}}